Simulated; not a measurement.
{"formula": "SrInIrO6", "space_group": "P-31c", "property": "Bader charges", "method": {"name": "r²SCAN, with Bader's analysis of the density", "program": "our DFT code", "known_error": "In our tests on over 100 crystals, our DFT code's and VASP's mean charges of an element differed by 0.01 e in the median, and by about 0.3 e at most, in perchlorates, where our DFT code's match a calculation with all the electrons."}, "notes": ["A Bader charge is not an oxidation state: in a salt it's usually smaller, and in an alloy it also counts how the atoms share the space.", "Our own script averages the atoms' charges, and gives any maximum of the density on a bond between two like atoms of a non-metal or metalloid to those atoms.", "Electrons between the atoms, as in an electride, count as an atom's unless the density has a maximum there.", "The values leave out spin–orbit coupling.", "The remaining notes are on the crystal's structure and ground state.", "Without a U, r²SCAN can turn an insulating oxide or halide with moments into a metal.", "The magnetic orders were compared without spin–orbit coupling, which is strong on Ir, and can change which is lowest.", "r²SCAN can give a metal moments that are too large, or that the real one lacks, and can choose the wrong order."], "structure": {"cell": {"a": 5.431, "c": 10.345}, "sites": [["Sr", "2b", 0, 0, 0], ["In", "2c", "1/3", "2/3", 0.25], ["Ir", "2d", "2/3", "1/3", 0.25], ["O", "12i", 0.0357, 0.3909, 0.6454]], "relaxed_in": "r²SCAN", "starting_structure": "a calculated one from the Alexandria database"}, "values": {"mean_charges_e": {"Sr": 1.7, "In": 1.97, "Ir": 2.44, "O": -1.02}, "mean_basin_volumes_Å3": {"Sr": 17.8, "In": 12.2, "Ir": 10.2, "O": 15.3}}, "ground_state": {"method": "r²SCAN", "program": "our DFT code", "energy_above_hull_meV_per_atom": 111, "magnetic_order": "ferromagnetic"}, "run_times": {"this_property": ["Our DFT code, r²SCAN single point with Bader charges (18 atoms, 384 k-points, spin-polarised): 52 s on 16 vCPUs (AMD EPYC)."]}}